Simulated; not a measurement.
{"formula": "C20H24N2O6", "space_group": "P-1", "property": "effective masses", "method": {"name": "r²SCAN+rVV10 without spin–orbit coupling or phonons, as the bare bands' conductivity masses, averaged over each edge's carriers at 300 K", "program": "The DFT code and BoltzTraP2 26.3.1", "known_error": "We have no test on crystals of molecules or on bands as narrow as its electrons', whose masses depend strongly on the functional, and whose real carriers often hop as small polarons."}, "notes": ["A carrier's mass is the harmonic mean over directions.", "The distance to the next band is the least at one k-point, among the states within 0.1 eV of the edge.", "Values are capped at 50 mₑ. A heavier mass is only rough, and the interpolation's noise can make it far too light.", "Coordinates of k are in the reciprocal axes of the conventional cell.", "The remaining notes are on the crystal's structure and ground state.", "In a crystal of molecules, the gap in r²SCAN+rVV10 was typically 35 to 45% narrower than by G₀W₀ in our tests."], "values": {"electron_mass_mₑ": 3.4, "electron_masses_by_direction_mₑ": {"at 26° from [1−10]": 1.5, "at 14° from [01−1]": 6.8, "at 14° from [110]": 12}, "electron_density_of_states_mass_mₑ": 4.0, "effective_density_of_conduction_states_at_300_K_per_cm3": 2e+20, "conduction_bottom_at": "zone-boundary point k = (0.5, 0, 0)", "distance_to_the_next_conduction_band_eV": 1.13, "hole_mass_mₑ": 2.6, "hole_masses_by_direction_mₑ": {"at 9° from [1−10]": 0.98, "at 9° from [110]": 7.8, "normal to the ab plane": "over 50"}, "hole_density_of_states_mass_mₑ": 5.0, "effective_density_of_valence_states_at_300_K_per_cm3": 2.8e+20, "valence_top_at": "zone-boundary point k = (0, 0.5, 0.5)", "distance_to_the_next_valence_band_eV": 0.34}, "structure": {"cell": {"a": 7.204, "b": 7.221, "c": 9.432, "alpha": 71.81, "beta": 78.88, "gamma": 80.14}, "sites": [["C", "2i", 0.0345, 0.2304, 0.1017], ["C", "2i", 0.0193, 0.7354, 0.6049], ["C", "2i", 0.0984, 0.2146, 0.6232], ["C", "2i", 0.1549, 0.178, 0.3368], ["C", "2i", 0.1389, 0.6865, 0.8387], ["C", "2i", 0.1798, 0.1612, 0.1912], ["C", "2i", 0.1726, 0.6665, 0.69], ["C", "2i", 0.2706, 0.6548, 0.0596], ["C", "2i", 0.3585, 0.5839, 0.6356], ["C", "2i", 0.4843, 0.9759, 0.22], ["H", "2i", 0.0611, 0.2169, -0.0115], ["H", "2i", 0.0413, 0.244, 0.7305], ["H", "2i", 0.1387, 0.0569, 0.6422], ["H", "2i", 0.1658, 0.5683, 0.1416], ["H", "2i", 0.2199, 0.2963, 0.569], ["H", "2i", 0.2325, 0.8108, 0.0507], ["H", "2i", 0.268, 0.1232, 0.4045], ["H", "2i", 0.4108, 0.6067, 0.0938], ["H", "2i", 0.4245, 0.8598, 0.3149], ["H", "2i", 0.4042, 0.0877, 0.8527], ["H", "2i", 0.4672, 0.554, 0.7086], ["H", "2i", 0.4577, 0.9224, 0.7399], ["O", "2i", 0.0529, 0.7169, 0.465], ["O", "2i", 0.2882, 0.6214, 0.9161], ["O", "2i", 0.3429, 0.0785, 0.1262], ["N", "2i", 0.4057, 0.5402, 0.509]], "relaxed_in": "r²SCAN+rVV10", "starting_structure": "a measured one from the Crystallography Open Database"}, "ground_state": {"method": "r²SCAN+rVV10", "program": "dft", "energy_above_hull_meV_per_atom": 270, "magnetic_order": "none"}, "notes_on_the_results": {"notes": ["Holes, whose edge lies at the zone-boundary point k = (0, 0.5, 0.5): 0.98 mₑ at 9° from [1−10], 7.79 at 9° from [110] and 55 normal to the ab plane, with a harmonic mean of 2.57. Their density-of-states mass, with all bands and valleys, is 5.03 mₑ. At the edge's own wavevector, the next band lies 0.43 eV lower. Among the states within 0.1 eV of the edge, that vertical distance falls to about 0.34 eV.", "The remaining notes are on the crystal's structure and ground state.", "Its volume ends 5% smaller than in the measured structure from which it began. The calculation leaves out thermal and zero-point expansion."]}, "run_times": {"this_property": ["r²SCAN+rVV10 single point with band energies, 6 runs (52 atoms, 24 k-points): from 5 s (bands at 1 k-point) to 59 s (bands at 320 k-points) on 16 vCPUs, summing to 2.5 min.", "BoltzTraP2, band interpolation and Boltzmann transport (52 atoms, 3 bands, 523 irreducible k-points): 4 s on 4 vCPUs (Intel Xeon).", "Together these used 40 vCPU-minutes."]}}